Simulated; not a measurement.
{"formula": "LiPdInF6", "space_group": "P4_2nm", "property": "magnetic ordering temperature, exchange couplings and magnons", "method": {"name": "r²SCAN fit to collinear orders' energies, with a classical Monte Carlo", "program": "The DFT code and UppASD 6.0.2", "known_error": "On insulators in our tests, it came within a quarter of the measured ordering temperature for 8 of 17, and was mostly too high."}, "notes": ["These values belong to the calculated collinear order, which may well not be the real one, and another order would have others.", "The couplings are from the energies of collinear orders, with the relaxed crystal held. 12 runs were made, in cells of up to 36 atoms. The k-meshes have 24 to 75 points.", "The model leaves out anisotropy, which can hold a collinear order against a small gain.", "The Curie–Weiss temperature is much rougher than an ordering temperature, and can have the wrong sign where couplings compete.", "A coupling's neighbours are the number of such pairs that an atom of its first site has, on average.", "With the same couplings, quantum spins S would have mean-field and Curie–Weiss temperatures (S + 1)/S times as large as these classical ones.", "The remaining notes are on the crystal's structure and ground state.", "r²SCAN can choose the wrong magnetic order, or give one to a crystal that really has none."], "caution": "Some of these results are doubtful; see the notes after them.", "values": {"neel_temperature_K": 1.4, "mean_field_temperature_K": 18, "curie_weiss_temperature_K": -16, "model_keeps_the_order": false, "magnon_bandwidth_meV": null, "mean_spins_with_what_they_induce_μB": {"Pd": 2.0}, "chief_couplings": [{"pair": "Pd–Pd", "distance_Å": 4.87, "neighbours": 4, "spins": "half opposed", "J_meV": -0.07}, {"pair": "Pd–Pd", "distance_Å": 5.96, "neighbours": 4, "spins": "half opposed", "J_meV": 0.13}, {"pair": "Pd–Pd", "distance_Å": 5.96, "neighbours": 4, "spins": "half opposed", "J_meV": 0.09}, {"pair": "Pd–Pd", "distance_Å": 6.89, "neighbours": 2, "spins": "opposed", "J_meV": -2.31}]}, "structure": {"cell": {"a": 4.871, "c": 9.729}, "sites": [["Li", "2a", 0, 0, 0], ["Pd", "2a", 0, 0, 0.3317], ["In", "2a", 0, 0, 0.6656], ["F", "4c", 0.1874, 0.1874, 0.8337], ["F", "4c", 0.1977, 0.1977, 0.1574], ["F", "4c", 0.2024, 0.2024, 0.5057]], "relaxed_in": "r²SCAN", "starting_structure": "a calculated one from the Alexandria database"}, "ground_state": {"method": "r²SCAN", "program": "dft", "energy_above_hull_meV_per_atom": 22, "magnetic_order": "antiferromagnetic"}, "notes_on_the_results": {"notes": ["They are fitted to E = −Σ J e·e over pairs of unit vectors, so a positive J favours parallel spins. There are 4 couplings, out to 6.9 Å, which take in those of longer bonds. The fit has no separate term for one bond within that reach, at 6.89 Å, so its coupling is either missing or taken in by others. The fit misses the energies by 0.00 meV per spin, where those energies span 5.2 meV per spin.", "All of one atom's couplings add up to: Pd +4.62 meV. In such a sum each counts as positive where it favours this order. In the model, parallel spins lie 4.3 meV per spin above this order, with the structure held.", "Cooled in UppASD, the model ends in a spiral or canted state, 0.01 meV per spin below this order. That gain is 0.4% of the cooled state's energy. In that state the Pd–Pd pairs at 5.96 Å that are opposed in this order have a mean cosine of +0.05, and the Pd–Pd pairs at 5.96 Å that are parallel in this order have a mean cosine of +0.05.", "In a classical Monte Carlo (UppASD) the cooled state orders at 1.4 K, against 18 K in mean field. That state isn't the collinear order that was calculated, but is nearly level with it and has no net moment either, so its temperatures are taken for the crystal's. In one direction its order has next to no stiffness, since its layers or chains are hardly coupled or since couplings cancel, and a lone layer or chain of such spins never quite orders. So the Monte Carlo's figure is only an estimate: the temperature at which the order spreads across the finite sample that was simulated, or across one of its layers. Whether and where the real crystal orders would depend on its anisotropy and on quantum fluctuations, which are left out.", "The remaining notes are on the crystal's structure and ground state.", "Without a U, the gap in r²SCAN of a compound with moments on an open d shell can be several times too narrow."]}, "run_times": {"this_property": ["r²SCAN single point, 6 runs (36 atoms, spin-polarised): from 18 s (32 k-points) to 37 s (24 k-points) on 16 vCPUs (Intel Xeon), summing to 2.2 min.", "r²SCAN single point, 6 runs (spin-polarised): from 25 s (18 atoms, 75 k-points) to 59 s (36 atoms, 32 k-points) on 4 vCPUs (Intel Xeon), summing to 4.2 min.", "UppASD, classical Heisenberg Monte Carlo temperature scan with the model's ground state (4 spins and 28 couplings per cell, supercells of some thousands of spins): 43 s on 16 vCPUs (AMD EPYC).", "Together these used 63 vCPU-minutes."]}}